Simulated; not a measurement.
{"formula": "SnGeTe2", "space_group": "Pnma", "property": "orbital make-up of the electronic states", "method": {"name": "r²SCAN+rVV10, with Löwdin's projections of the states", "program": "our DFT code", "known_error": "In our tests on 61 crystals, our DFT code and VASP agreed within 0.05 eV on a centre and 1 point on a share nine times in ten, but another choice of orbitals often changes a share by 10 to 60% of itself, and typically moves a centre by 0.1 eV, or by 0.3 for an early metal's d and 0.7 for a metal's p."}, "notes": ["Our DFT code projects the states on free atoms' orbitals, made orthogonal by Löwdin's method, and our own script averages over energy, so counts and shares are approximate.", "A shell's centre is the mean energy of the middle 80% of its filled states, over all its element's atoms, and its marks are the means around their 10% and 90% points. Its count includes its share of the bonds, so a formally empty shell has one too.", "Energies are from the valence-band top, and states are counted down to −17 eV. A shell may have gaps between its marks, so its centre is a mean and needn't be a level. Weight in a distant band can pull a mark far out, and the centre too.", "The shares of the highest filled and the lowest empty state are means over any states that are degenerate with them. Those within 0.3 eV can differ, since a flatter band nearby can outweigh that state.", "The rest of the states lies in shells that aren't named, such as most elements' outer s, or in no orbital, as between the atoms.", "These states are calculated without spin–orbit coupling, which would split Sn 5p and Te 5p."], "caution": "The crystal's structure or ground state is in some doubt; see the notes after the results.", "values": {"filled_shells": {"Sn 5s": {"electrons_per_atom": 1.8, "centre_eV": -6.37, "lower_mark_eV": -9.8, "upper_mark_eV": -1.4}, "Sn 5p": {"electrons_per_atom": 2.0, "centre_eV": null, "lower_mark_eV": null, "upper_mark_eV": -1.3}, "Ge 4s": {"electrons_per_atom": 1.9, "centre_eV": -7.51, "lower_mark_eV": -11.3, "upper_mark_eV": -1.6}, "Ge 4p": {"electrons_per_atom": 2.2, "centre_eV": null, "lower_mark_eV": null, "upper_mark_eV": -1.3}, "Te 5s": {"electrons_per_atom": 1.8, "centre_eV": -11.4, "lower_mark_eV": -12.6, "upper_mark_eV": -6.8}, "Te 5p": {"electrons_per_atom": 4.2, "centre_eV": -2.91, "lower_mark_eV": -6.5, "upper_mark_eV": -1.1}}, "shares_within_0.3_eV_of_the_valence_band_top_percent": {"Te 5p": 68, "Ge 4s": 11, "Sn 5s": 7, "Ge 4p": 6, "Sn 5p": 6, "Te 5s": 1, "the rest": 2}, "shares_within_0.3_eV_of_the_conduction_band_bottom_percent": {"Ge 4p": 40, "Sn 5p": 29, "Te 5p": 17, "Te 5s": 5, "Sn 5s": 4, "Ge 4s": 1, "the rest": 5}, "shares_of_the_highest_filled_state_percent": {"Te 5p": 70, "Ge 4s": 12, "Sn 5s": 8, "Ge 4p": 6, "Sn 5p": 2, "the rest": 2}, "shares_of_the_lowest_empty_state_percent": {"Ge 4p": 43, "Sn 5p": 29, "Te 5p": 14, "Te 5s": 5, "Sn 5s": 4, "the rest": 5}}, "structure": {"cell": {"a": 6.444, "b": 4.175, "c": 19.996}, "sites": [["Sn", "4c", 0.156, 0.25, 0.057], ["Ge", "4c", 0.3279, 0.25, 0.8365], ["Te", "4c", 0.1172, 0.25, 0.4266], ["Te", "4c", 0.3943, 0.25, 0.6592]], "relaxed_in": "r²SCAN+rVV10", "starting_structure": "a calculated one from the Alexandria database"}, "ground_state": {"method": "r²SCAN+rVV10", "program": "our DFT code", "energy_above_hull_meV_per_atom": 109, "magnetic_order": "none"}, "notes_on_the_results": {"notes": ["Part of Sn 5p lies far down, among the s bands, which pull its lower mark down to −10.6 eV, and can pull its centre too, which comes out at −3.70 eV, so neither is given as a value.", "Part of Ge 4p lies far down, among the s bands, which pull its lower mark down to −9.5 eV, and can pull its centre too, which comes out at −3.35 eV, so neither is given as a value.", "The remaining notes are on the crystal's structure and ground state.", "Another structure of this formula, one from Alexandria in space group R-3m, lies 73 meV per atom below the crystal.", "In r²SCAN+rVV10, a gap as narrow as this crystal's is often half the real one, or less."]}, "run_times": {"this_property": ["Our DFT code, r²SCAN+rVV10 single point with density of states (16 atoms, 105 k-points, 351-point k-mesh for the density of states): 55 s on 16 vCPUs (AMD EPYC)."]}}